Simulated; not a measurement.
{"material": "amorphous LaAlO₃", "defect": "electrons trapped by the film itself, singly and as a closed-shell pair", "method": "These results are calculated by density functional theory, in the hybrid HSE06 unless a key names another functional. The film is modelled by 6 periodic cells, with no surface, which were chosen from 8 for a low energy and a wide gap. First the learned potential PET-MAD-S 1.6 quenched them from the melt at about 60 K/ps, with springs to keep hot anions from pairing. r²SCAN then aged each by keeping whichever of over 100 local disturbances lowered it, and r²SCAN+rVV10 relaxed it to zero stress. Plain r²SCAN then relaxed its atoms once more. Each site is one cell, with the deepest trap that was found in it at each charge. A pair can lie elsewhere than a single carrier, or switch several bonds, so U needn't be one trap's. Our plane-wave PAW DFT code relaxed each charge at fixed volume and spin, first in r²SCAN (500 eV) from distorted starts and from the neighbouring charges' structures, and then in HSE06 (450 eV) from the best of those, at the k-point (¼, ¼, ¼), with Γ too for the band edges. Spin–orbit coupling and zero-point motion are left out. Charged cells have Kumagai and Oba's correction, and vertical levels that of Gake et al., both in our own code, with the film's dielectric constants from perturbation theory in r²SCAN, at Γ in one to three of its cells.", "known_error": "In our tests, mostly on vacancies, H and main-group guests in oxides and nitrides, a site's thermodynamic level in HSE06 moved by 0.05 eV in VASP at the same structures (root mean square), by 0.2 in a cell four times as large, and by 0.2 with 60% more starts, which moved a mean of six sites by 0.1. Most hardly moved, and a few by 1 eV or more. Those starts moved HSE06's vertical levels by 0.4 eV, and formation energies in both HSE06 and r²SCAN by 0.2, apart from two sites in Si₃N₄. Where we compared them, HSE06's gaps of such cells lay from about 1.5 eV under measured ones (SiO₂ and AlN) to about 1 over (Nb₂O₅), so whether a level near an edge is in a real film's gap isn't settled.", "check_against_measurements": "In HSE06, eleven vertical levels in amorphous oxides were 0.9 eV from measured absorption, photoemission and detrapping energies (root mean square), which misses our bar of 0.6, though an absorption also has the attraction that these leave out. The error in a change was 1.2 eV, against 2.1 for predicting none. HSE06's thermodynamic levels in two silicate glasses failed against redox potentials in melts: under 80% of pairs were in order, and changes were worse than predicting none. A melt compensates each charge and these cells don't, and the errors follow the defect's charge, by about 1 eV for each unit.", "definitions": "A level is the Fermi level at which two relaxed charges are equal in energy, whatever barrier lies between them. A vertical level keeps the atoms of its first charge, and has no attraction between electron and hole. Each method's edges are its own highest filled and lowest empty levels of the same cell with nothing added. They can be tail states, and they and the film's own traps can lie on the miscoordinated atoms that a fast quench leaves. U is the level at which a charge gains an electron less that at which it loses one. A carrier counts as spread if under about half of it lies in a sphere of 15 atoms' volume. So small a cell can't hold a shallow, hydrogen-like state. A state with no unpaired electron is spin-restricted. Each method has its own state of each charge, which is the lowest that it found, except that one with a spread carrier has to be 0.7 eV lower to count. Charges that weren't tried can be lower, as the film itself can trap further carriers. A bond is any contact within 0.45 Å of the covalent radii's sum that no third atom bridges at over 80°. An atom's spin or share is that in its Voronoi cell.", "charges_tried": ["0", "−1", "−2"], "site": "1 of 6", "the_host_cells_atoms_by_number_of_bonds_in_r2scan": {"Al": {"4": 18, "5": 3}, "La": {"6": 6, "7": 9, "8": 5, "9": 1}, "O": {"3": 19, "4": 42, "5": 2}}, "structure_before_relaxing_made_from_the_r2scan_host": {"lattice_angstrom": [[11.308, -0.097, 0.206], [-0.097, 11.416, 0.007], [0.204, 0.007, 11.607]], "positions_angstrom": {"Al1": [1.47, 2.74, 6.25], "Al2": [2.61, 8.55, 4.9], "Al3": [5.11, 5.37, 9.05], "Al4": [10.72, 0.56, 5.37], "Al5": [3.9, 3.0, 1.41], "Al6": [9.84, 9.94, 7.42], "Al7": [2.59, 4.5, 3.79], "Al8": [10.85, 7.65, 5.43], "Al9": [9.4, 4.23, 0.49], "Al10": [3.88, 0.74, 11.05], "Al11": [4.68, 2.21, 4.29], "Al12": [1.26, 10.45, 0.66], "Al13": [3.54, 9.13, 10.35], "Al14": [1.08, 6.88, 10.67], "Al15": [7.06, 7.38, 7.76], "Al16": [10.46, 9.15, 10.4], "Al17": [0.74, 9.8, 3.15], "Al18": [0.61, 4.41, 1.35], "Al19": [4.67, 7.02, 3.39], "Al20": [3.34, 0.16, 5.91], "Al21": [7.64, 9.97, 2.11], "La22": [6.93, 4.98, 2.39], "La23": [7.05, 3.17, 10.75], "La24": [7.0, 4.27, 6.32], "La25": [4.63, 10.68, 2.52], "La26": [1.61, 1.46, 2.86], "La27": [2.09, 5.69, 7.29], "La28": [3.55, 5.96, 0.56], "La29": [10.14, 7.19, 1.77], "La30": [7.06, 10.79, 10.01], "La31": [7.03, 7.64, 11.42], "La32": [4.37, 8.85, 7.37], "La33": [9.77, 5.81, 8.59], "La34": [1.37, 3.31, 9.9], "La35": [1.24, 11.2, 8.58], "La36": [10.24, 0.76, 11.65], "La37": [6.98, 11.3, 6.13], "La38": [7.73, 7.98, 4.71], "La39": [4.73, 2.14, 8.08], "La40": [10.33, 4.53, 4.85], "La41": [9.42, 1.89, 8.11], "La42": [8.16, 1.67, 3.16], "O43": [8.83, -0.09, 1.9], "O44": [5.46, 1.11, 10.31], "O45": [1.05, 4.07, 3.05], "O46": [3.28, 5.95, 3.18], "O47": [8.37, 1.33, 10.23], "O48": [6.22, 4.05, 8.69], "O49": [2.42, 3.74, 0.78], "O50": [3.03, 7.37, 6.08], "O51": [0.83, 0.72, 0.96], "O52": [9.27, 3.98, 6.99], "O53": [4.03, 8.61, 3.82], "O54": [9.3, 4.18, 10.26], "O55": [8.14, 8.28, 2.21], "O56": [8.94, 9.78, 10.97], "O57": [5.25, 9.03, 9.96], "O58": [11.01, 3.25, 0.4], "O59": [10.76, 9.21, 8.68], "O60": [0.01, 11.2, 3.86], "O61": [0.2, 9.25, 1.59], "O62": [5.29, 3.91, 0.98], "O63": [2.28, 4.11, 5.46], "O64": [8.03, 6.43, 6.65], "O65": [5.95, 1.5, 3.35], "O66": [5.06, 2.96, 5.77], "O67": [0.86, 5.82, 9.3], "O68": [6.89, 10.2, 3.76], "O69": [5.47, 5.98, 10.64], "O70": [3.55, 4.52, 8.88], "O71": [0.3, 2.2, 5.05], "O72": [9.04, 0.99, 5.26], "O73": [10.21, 4.85, 2.09], "O74": [9.87, 6.86, 4.19], "O75": [2.8, 9.53, 8.83], "O76": [7.05, 1.78, 7.45], "O77": [2.47, 1.4, 6.81], "O78": [3.68, 3.2, 3.19], "O79": [5.31, 6.98, 1.72], "O80": [2.21, 10.49, 2.44], "O81": [11.23, 1.38, 9.61], "O82": [0.78, 3.56, 7.61], "O83": [0.45, 10.33, 10.75], "O84": [5.43, 6.63, 7.86], "O85": [3.59, 0.8, 4.32], "O86": [8.13, 3.95, 4.2], "O87": [8.21, 5.77, 0.66], "O88": [6.28, 10.05, 0.96], "O89": [6.06, 6.34, 4.24], "O90": [0.99, 5.96, 0.57], "O91": [4.71, 11.34, 6.86], "O92": [3.79, 1.29, 1.13], "O93": [8.23, 3.04, 1.16], "O94": [2.86, 1.42, 9.79], "O95": [11.26, 6.31, 6.47], "O96": [3.17, 10.48, 11.45], "O97": [10.81, 7.54, 10.97], "O98": [0.94, 8.45, 4.29], "O99": [9.76, 8.92, 5.99], "O100": [7.98, 7.35, 9.24], "O101": [2.65, 7.69, 10.85], "O102": [6.69, 8.86, 6.8], "O103": [10.95, -0.05, 6.99], "O104": [2.56, 10.01, 5.87], "O105": [8.41, 10.8, 7.94]}}, "gap_in_hse06_ev": 5.22, "gap_in_r2scan_ev": 4.06, "levels": [{"charges": "0/−1", "above_valence_edge_in_hse06_ev": 4.55, "below_conduction_edge_in_hse06_ev": 0.67, "above_valence_edge_in_r2scan_ev": 3.77}, {"charges": "−1/−2", "above_valence_edge_in_hse06_ev": 5.28, "below_conduction_edge_in_hse06_ev": -0.06, "above_valence_edge_in_r2scan_ev": 4.49, "notes_on_hse06": ["Here it lies above the conduction edge, so charge −2 is at best metastable."]}, {"charges": "0/−2", "above_valence_edge_in_hse06_ev": 4.91, "below_conduction_edge_in_hse06_ev": 0.3, "above_valence_edge_in_r2scan_ev": 4.13}], "vertical_levels": [{"from_charge": "−1", "to_charge": "0", "above_valence_edge_in_hse06_ev": 3.45, "below_conduction_edge_in_hse06_ev": 1.76}, {"from_charge": "−1", "to_charge": "−2", "above_valence_edge_in_hse06_ev": 5.96, "below_conduction_edge_in_hse06_ev": -0.74, "notes_on_hse06": ["Here it lies within the conduction band."]}, {"from_charge": "−2", "to_charge": "−1", "above_valence_edge_in_hse06_ev": 4.51, "below_conduction_edge_in_hse06_ev": 0.7}], "u_by_charge_in_hse06_ev": {"−1": 0.73}, "states_in_hse06": [{"charge": "0", "unpaired_electrons": 0, "lowest_of_the_charges_tried_at_fermi_levels": "below 4.55 eV", "unpaired_electrons_tried_in_either_method": [0], "starts": {"HSE06": 1, "r²SCAN": 4}, "largest_force_ev_per_angstrom": 0.049}, {"charge": "−1", "unpaired_electrons": 1, "carriers": "bound", "lowest_of_the_charges_tried_at_fermi_levels": "above 4.55 eV", "correction_included_in_hse06_ev": 0.1, "atoms_with_most_spin": [{"atom": "La42", "spin": 0.24, "bonds": "O at 2.27, O at 2.28, O at 2.37, O at 2.50, O at 2.59, O at 2.96 Å"}, {"atom": "La26", "spin": 0.21, "bonds": "O at 2.17, O at 2.46, O at 2.53, O at 2.60, O at 2.65, O at 2.67, O at 2.98, O at 3.13 Å"}], "other_minima": [{"uncorrected_energy_over_this_in_hse06_ev": 0.09, "unpaired_electrons": 1}, {"uncorrected_energy_over_this_in_hse06_ev": 0.48, "unpaired_electrons": 1}, {"uncorrected_energy_over_this_in_hse06_ev": 0.9, "unpaired_electrons": 1}], "unpaired_electrons_tried_in_either_method": [1], "starts": {"HSE06": 6, "r²SCAN": 16}, "largest_force_ev_per_angstrom": 0.031, "relaxed_positions_of_atoms_that_moved_over_0.15_angstrom": {"Al11": [4.77, 2.37, 4.3], "Al20": [3.55, 0.17, 5.88], "La22": [6.86, 4.77, 2.46], "La24": [7.08, 4.13, 6.29], "La25": [4.53, 10.58, 2.47], "La26": [1.43, 1.52, 2.85], "La36": [10.26, 1.05, 11.73], "O43": [8.73, -0.04, 1.73], "O55": [8.15, 8.4, 2.33], "O56": [8.8, 9.51, 10.99], "O58": [11.0, 3.38, 0.3], "O65": [6.17, 2.48, 3.32], "O66": [4.96, 3.06, 5.86], "O68": [6.83, 10.47, 3.69], "O77": [2.58, 1.38, 6.7], "O78": [3.53, 3.09, 3.22], "O82": [0.96, 3.54, 7.65], "O85": [4.15, 0.72, 4.34], "O86": [8.3, 4.01, 4.23], "O91": [4.79, 11.31, 7.01], "O104": [2.74, 10.04, 5.77]}}, {"charge": "−2", "unpaired_electrons": 0, "carriers": "bound", "correction_included_in_hse06_ev": 0.41, "trapped_pairs": [{"what": "a pair of electrons", "mainly_on": [{"atom": "La26", "share": 0.21, "bonds": "O at 2.20, O at 2.45, O at 2.57, O at 2.61, O at 2.67, O at 2.67, O at 3.08, O at 3.16 Å"}, {"atom": "La42", "share": 0.21, "bonds": "O at 2.27, O at 2.34, O at 2.37, O at 2.54, O at 2.60, O at 3.11 Å"}]}], "unpaired_electrons_tried_in_either_method": [0], "starts": {"HSE06": 1, "r²SCAN": 36}, "largest_force_ev_per_angstrom": 0.035, "relaxed_positions_of_atoms_that_moved_over_0.15_angstrom": {"Al11": [4.81, 2.38, 4.31], "Al20": [3.6, 0.16, 5.89], "La22": [6.85, 4.78, 2.45], "La24": [7.09, 4.15, 6.29], "La25": [4.51, 10.59, 2.48], "La26": [1.29, 1.58, 2.85], "La36": [10.26, 1.08, 11.78], "La40": [10.41, 4.46, 4.7], "La42": [8.31, 1.66, 3.21], "O43": [8.68, -0.04, 1.74], "O45": [1.05, 4.23, 3.04], "O46": [3.43, 5.82, 3.12], "O51": [0.9, 0.79, 0.83], "O53": [3.97, 8.53, 3.69], "O54": [9.14, 4.27, 10.26], "O56": [8.8, 9.5, 10.99], "O58": [10.97, 3.45, 0.24], "O62": [5.15, 3.9, 0.92], "O65": [6.17, 2.59, 3.29], "O66": [4.96, 3.09, 5.87], "O77": [2.61, 1.38, 6.67], "O78": [3.5, 3.03, 3.25], "O82": [1.0, 3.53, 7.66], "O85": [4.39, 0.67, 4.42], "O86": [8.27, 4.05, 4.22], "O91": [4.78, 11.3, 7.08], "O104": [2.79, 10.04, 5.74]}}]}